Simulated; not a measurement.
{"formula": "CaMg6Cu6", "space_group": "Immm", "property": "plasma frequency and Fermi velocity", "method": {"name": "r²SCAN", "program": "The DFT code and BoltzTraP2 26.3.1", "known_error": "In our tests on 28 metals, its plasma frequencies missed the measured ones by 13% in the median and were mostly too high, most of all in the magnets Fe and FeSn, at 1.7 and 2.6 times the measured."}, "notes": ["BoltzTraP2 interpolated the bands from 2823 irreducible k-points. The sums over the Fermi surface are at 300 K, without spin–orbit coupling. The plasma frequency is Drude's, unscreened. All electrons are taken to have one mean free path λ, which isn't calculated. Correlations that make electrons heavier are left out."], "values": {"plasma_frequency_eV": 5.72, "rms_fermi_velocity_1e5_m_per_s": 7.16, "resistivity_times_mean_free_path_1e-16_ohm_m2": 11.6, "lowest_plasma_frequency_eV": 5.59, "highest_plasma_frequency_eV": 5.87, "resistivity_times_mean_free_path_along_best_axis_1e-16_ohm_m2": 11.1, "resistivity_times_mean_free_path_along_worst_axis_1e-16_ohm_m2": 12.5}, "structure": {"cell": {"a": 5.172, "b": 9.129, "c": 9.198}, "sites": [["Ca", "2a", 0, 0, 0], ["Mg", "4g", 0, 0.3375, 0], ["Mg", "4i", 0, 0, 0.3477], ["Mg", "4j", 0.5, 0, 0.1903], ["Cu", "4h", 0, 0.268, 0.5], ["Cu", "8k", 0.25, 0.25, 0.25]], "relaxed_in": "r²SCAN", "starting_structure": "a calculated one from the Alexandria database"}, "ground_state": {"method": "r²SCAN", "program": "dft", "energy_above_hull_meV_per_atom": 42, "magnetic_order": "none"}, "notes_on_the_results": {"notes": ["The plasma frequency is 5.87 eV along b, 5.69 along a and 5.59 along c, with a root mean square of 5.72. On their own k-mesh, these sums have 0.41 states per eV and atom at the Fermi level.", "The resistivity times λ is 11.1 × 10⁻¹⁶ Ω m² along b, 11.4 along a and 12.5 along c, with a harmonic mean of 11.6."]}, "run_times": {"this_property": ["r²SCAN single point with band energies, 12 runs (13 atoms, 256 k-points): from 12 s (bands at 72 k-points) to 36 s (bands at 200 k-points) on 16 vCPUs, summing to 5.3 min.", "BoltzTraP2, band interpolation and Boltzmann transport, 5 runs (13 atoms): from 8 s (10 bands, 72 irreducible k-points) to 69 s (10 bands, 2,823 irreducible k-points) on 4 vCPUs (AMD EPYC), summing to 2.1 min.", "Together these used 93 vCPU-minutes."]}}